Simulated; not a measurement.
{"formula": "Ba2CuScO4", "space_group": "P4/mmm", "property": "lattice thermal conductivity", "of": {"temperature_K": 300}, "method": {"name": "the phonons' Boltzmann equation with three-phonon, four-phonon and isotope scattering, and wave-like tunnelling between branches, on forces from r²SCAN", "program": "The DFT code, phono3py 4.13 and FourPhonon 1.3, with our own scripts for the force constants", "known_error": "In our test of r²SCAN near 300 K on 44 crystals that are bonded in three dimensions, it lay typically 13% above single crystals' measured values and 50% above polycrystals', and one in ten was off by a factor of 2."}, "notes": ["The crystal is taken as perfectly ordered, and any mixing of its elements on one kind of site, as in a solid solution, would usually lower the conductivity, and greatly if their masses differ widely.", "The conductivity is a mean over directions, for the perfect lattice as it is at 0 K, whether or not that survives to this temperature.", "The force constants were fitted to the forces in 90 randomly displaced supercells, with Born charges found by perturbation theory with r²SCAN.", "The strongest bonds set the cubic forces' share, which says little of a loosely held atom.", "The carriers' medians are weighted by the heat that each mode carries, and that of the free path needn't be the product of the other two. These medians follow whichever modes still carry the heat, so more scattering can raise them.", "Branches are counted from the lowest at each wavevector.", "The phonons' mesh has 1,183 wavevectors, and a listed mode's share of the heat is that of all its equivalent wavevectors together. The modes nearest Γ also stand for the longer waves that the mesh misses, so their shares, and those of the lowest frequencies, depend on the mesh.", "Tunnelling between branches is in the conductivity, and is left out of the shares of the heat and of the medians.", "The grains' walls are taken to scatter every phonon. The values by axis within one grain have the bulk crystal's tunnelling.", "Wavevectors q are in the reciprocal axes of the conventional cell.", "The remaining notes are on the crystal's structure and ground state.", "r²SCAN puts Cu's and Ag's filled d levels too high, so such a compound's gap is typically 0.8 to 1.5 eV too narrow, and can close."], "structure": {"cell": {"a": 4.132, "c": 7.957}, "sites": [["Ba", "2g", 0, 0, 0.2675], ["Cu", "1c", 0.5, 0.5, 0], ["Sc", "1d", 0.5, 0.5, 0.5], ["O", "2e", 0, 0.5, 0.5], ["O", "2h", 0.5, 0.5, 0.2244]], "relaxed_in": "r²SCAN", "starting_structure": "a calculated one from the Materials Project"}, "values": {"conductivity_W_per_m_K": 4.1, "conductivity_by_axis_W_per_m_K": {"a": 4.4, "b": 4.4, "c": 3.5}, "isotopically_pure_conductivity_W_per_m_K": 4.1, "conductivity_in_100_nm_grains_W_per_m_K": 3.1, "conductivity_by_axis_within_one_100_nm_grain_W_per_m_K": {"a": 3.3, "b": 3.3, "c": 2.8}, "frequency_below_which_heat_is_carried_in_100_nm_grains_cm-1": {"50%": 109, "90%": 356}, "percent_of_heat_by_the_lowest_three_branches_in_100_nm_grains": 44, "lattice_thermal_diffusivity_mm2_per_s": 2.0, "isochoric_heat_capacity_MJ_per_m3_K": 2.07, "heat_carriers": {"median_free_path_nm": 12, "median_speed_km_per_s": 2.9, "median_lifetime_ps": 5.2, "percent_of_heat_capacity_that_carries_half_the_heat": 1.8}, "frequency_below_which_heat_is_carried_cm-1": {"50%": 64, "90%": 345}, "percent_of_heat_by_frequency_cm-1": {"0 to 50": 43, "50 to 100": 18, "100 to 150": 7, "150 to 200": 6, "200 to 250": 4, "250 to 300": 5, "300 to 350": 8, "350 to 400": 5, "over 400": 4}, "percent_of_heat_by_branch": {"1": 20, "2": 20, "3": 17, "4": 1, "5": 2, "6": 1, "7 to 24": 39}, "modes_that_carry_the_most_heat": [{"branch": 3, "at": "q = (1/13, 0, 0)", "equivalent_wavevectors": 4, "frequency_cm-1": 34, "speed_km_per_s": 5.3, "lifetime_ps": 36, "percent_of_heat": 5.1}, {"branch": 3, "at": "q = (1/13, 0, 1/7)", "equivalent_wavevectors": 8, "frequency_cm-1": 43, "speed_km_per_s": 4.6, "lifetime_ps": 18, "percent_of_heat": 3.3}, {"branch": 1, "at": "q = (1/13, 0, 1/7)", "equivalent_wavevectors": 8, "frequency_cm-1": 23, "speed_km_per_s": 2.9, "lifetime_ps": 35, "percent_of_heat": 2.5}, {"branch": 1, "at": "q = (1/13, 1/13, 1/7)", "equivalent_wavevectors": 8, "frequency_cm-1": 31, "speed_km_per_s": 3.0, "lifetime_ps": 35, "percent_of_heat": 2.3}, {"branch": 1, "at": "q = (1/13, 0, 0)", "equivalent_wavevectors": 4, "frequency_cm-1": 11, "speed_km_per_s": 1.9, "lifetime_ps": 120, "percent_of_heat": 2.2}, {"branch": 2, "at": "q = (1/13, 0, 0)", "equivalent_wavevectors": 4, "frequency_cm-1": 20, "speed_km_per_s": 3.2, "lifetime_ps": 43, "percent_of_heat": 2.2}, {"branch": 2, "at": "q = (1/13, 1/13, 0)", "equivalent_wavevectors": 4, "frequency_cm-1": 29, "speed_km_per_s": 3.0, "lifetime_ps": 46, "percent_of_heat": 1.8}, {"branch": 2, "at": "q = (1/13, 0, 1/7)", "equivalent_wavevectors": 8, "frequency_cm-1": 30, "speed_km_per_s": 3.3, "lifetime_ps": 20, "percent_of_heat": 1.8}], "heat_capacity_weighted_anharmonic_linewidth_percent_of_frequency": 3.8, "cubic_forces_at_classical_thermal_displacements_percent_of_harmonic": 17, "four_phonon_percent_of_heat_carrying_phonons_scattering": 13, "tunnelling_percent_of_conductivity": 7}, "ground_state": {"method": "r²SCAN", "program": "dft", "energy_above_hull_meV_per_atom": 0, "magnetic_order": "none"}, "notes_on_the_results": {"notes": ["The conductivity would be 15% higher without four-phonon scattering, and 1% lower in the relaxation-time approximation.", "Our own correction for the longest sound waves, which phono3py's mesh samples poorly, gives 10% of the conductivity.", "Tunnelling isn't calculated again for the mean values without four-phonon scattering, with one isotope of each element and in grains, but is held at 0.27 W/(m K).", "By the fitted force constants, the lowest optical mode at Γ is 79 cm⁻¹, moving the atoms mostly perpendicular to c, with 100% of its kinetic energy on Ba; and the lowest mode of the waves that double the cell, at Z, is 28 cm⁻¹, moving the atoms mostly perpendicular to c, with 72% of its kinetic energy on Ba, 16% on O and 12% on Sc. Under 40 cm⁻¹ the fit can be off by tens of cm⁻¹, and can hide a weak instability.", "A separate calculation of its harmonic spectrum, by frozen waves, found no imaginary mode at its own wavevectors."]}, "run_times": {"this_property": ["Drawing of randomly displaced supercells: 1 s on 4 vCPUs (AMD EPYC).", "r²SCAN single point, 94 runs: from 14 s (24 atoms, 12 k-points) to 38 s (40 atoms, 2×2×2 k-mesh) on 4 vCPUs (AMD EPYC), summing to 35 min.", "r²SCAN DFPT permittivity and Born charges with their ground state (8 atoms, 100 k-points, further k-points of its own for the field's response): 24 s on 4 vCPUs (AMD EPYC).", "phono3py and FourPhonon, phonon Boltzmann transport with three-phonon scattering and randomly sampled four-phonon processes, after a fit of force constants to given forces (8 atoms, 1,183 three-phonon q-points): 3.0 min on 16 vCPUs (Intel Xeon).", "Together these used 3.1 vCPU-hours."]}}